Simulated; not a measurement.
{"formula": "LaFe2B2", "space_group": "I4/mmm", "property": "relaxed structure and formation energy", "method": {"name": "r²SCAN", "program": "dft", "known_error": "On magnetic metals in our tests, it missed measured formation enthalpies by 0.08 eV per atom and volumes by 2% on average. Its competing phases and elements may have used any of our builds. Put on one zero, their energies agreed within 0.13 meV per atom in nine of ten, but about one magnetic run in fifty ended in another state."}, "notes": ["A learned potential took the relaxation's first steps, and DFT finished it. No distortion of lower symmetry was looked for, except any that an order of spins or orbitals brings, so the crystal may be unstable against one.", "The hull is built from a list of measured and predicted phases of these elements, in the same method. Most of those were relaxed by a learned potential and then loosely by DFT, which in a few left the potential's cell as it was.", "In our tests the cohesive energies of 22 transition metals missed by 0.4 eV per atom on average, and a compound carries its elements' errors in proportion.", "The states at the Fermi level are averaged over about 0.1 eV.", "r²SCAN puts the magnetic metals Cr, Fe and Co too low in energy beside many of their compounds, so one that has been made can seem unstable, most of all where that element is among its competing phases. In our tests, the formation energies of CoSb, Co₂P, Zr₂Co, HfCo₂, FeGe, FeSi and Cr₃Si lay about 0.1 to 0.2 eV per atom above measured ones, but those of Pt's alloys with Cr or Fe (CrPt₃, FePt, FePt₃ and Fe₃Pt) lay about as far below.", "r²SCAN can give a metal moments that are too large, or that the real one lacks, and can choose the wrong order."], "caution": "Some of these results are doubtful; see the notes after them.", "values": {"formation_energy_eV_per_atom": -0.242, "energy_above_hull_meV_per_atom": 70, "cohesive_energy_eV_per_atom": 5.37, "band_gap_eV": 0.0, "states_at_fermi_level_per_eV_per_atom": 0.45, "unenhanced_sommerfeld_coefficient_mJ_per_K2_per_mol_of_atoms": 1.07, "density_g_per_cm3": 6.61, "volume_Å3_per_atom": 13.68, "magnetic_order": "antiferromagnetic", "kind_of_order_is_decided_in_this_method": true, "net_moment_μB_per_formula_unit": 0.0, "dimensions_of_bonding": 3, "is_polar": false, "nearest_neighbours_Å": {"Fe–B": 2.01, "La–B": 3.08}, "neighbours": {"La": "8 B at 3.08 Å, 8 Fe at 3.21 Å and 4 La at 3.58 Å [LaB₈ cube; 2 more B at 3.58 Å]", "Fe": "4 B at 2.01 Å, 4 Fe at 2.53 Å and 4 La at 3.21 Å [FeB₄ tetrahedron, angles 102 to 126°]", "B": "4 Fe at 2.01 Å and 4 La at 3.08 Å"}, "lowest_mixture_of_other_formulas": [{"formula": "LaB4", "space_group": "P4/mbm", "share_of_atoms": 0.5, "formation_energy_eV_per_atom": -0.623, "structure_is_from": "the Materials Project"}, {"formula": "Fe", "share_of_atoms": 0.4}, {"formula": "La", "share_of_atoms": 0.1}], "energy_above_that_mixture_meV_per_atom": 70}, "structure": {"cell": {"a": 3.583, "c": 10.656}, "sites": [["La", "2a", 0, 0, 0], ["Fe", "4d", 0, 0.5, 0.25], ["B", "4e", 0, 0, 0.3364]], "relaxed_in": "r²SCAN", "before_relaxation": {"source": "a calculated one from the Alexandria database", "space_group": "I4/mmm", "cell": {"a": 3.678, "c": 10.108}, "sites": [["La", "2a", 0, 0, 0], ["Fe", "4d", 0, 0.5, 0.25], ["B", "4e", 0, 0, 0.3266]]}}, "notes_on_the_results": {"notes": ["The formation energy is relative to double hcp La, ferromagnetic bcc Fe and α-rhombohedral B.", "Learned potentials relaxed some other structures of this formula and put them higher, and DFT didn't calculate them, so one may still be lower."]}, "run_times": {"relaxation_and_ground_state": ["The learned potential PET-OMat, first guess at the structure, which DFT may not use (5 atoms): 12 s on 4 vCPUs (AMD EPYC).", "r²SCAN single point, 16 runs: from 7 s (5 atoms, 147 k-points, spin-polarised) to 35 s (5 atoms, 1,600 k-points, spin-polarised) on 4 vCPUs (AMD EPYC), summing to 4.0 min.", "r²SCAN single point, 8 runs (spin-polarised): from 7 s (10 atoms, 400 k-points, light settings) to 13 s (10 atoms, 672 k-points) on 16 vCPUs (AMD EPYC), summing to 77 s.", "r²SCAN relaxation, 3 runs (5 atoms, spin-polarised): from 23 s (576 k-points, 4 steps) to 28 s (512 k-points, 6 steps) on 4 vCPUs (AMD EPYC), summing to 77 s.", "r²SCAN relaxation, 4 runs (spin-polarised): from 12 s (5 atoms, 1,568 k-points, 5 steps) to 27 s (10 atoms, 784 k-points, 9 steps) on 16 vCPUs (AMD EPYC), summing to 66 s.", "r²SCAN single point with band energies (10 atoms, 784 k-points, bands at 164 k-points, spin-polarised): 15 s on 16 vCPUs (AMD EPYC).", "Together these used 64 vCPU-minutes."]}}